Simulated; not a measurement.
{"formula": "Pb2ZrTiO6", "space_group": "R3m", "property": "a dopant's or impurity's charge states, levels and formation energy", "of": {"defect": "Cu on Zr's site"}, "series": ["Guests on Zr's site in Pb2ZrTiO6 (R3m)", "Cu on Zr's site in different crystals"], "results": {"r²SCAN": {"method": {"name": "r²SCAN supercell at one k-point, searched from several starting structures in PBEsol, corrected for its size, and set against HSE06's band edges", "program": "VASP 6.6.1 for the supercells and the alignment of the band edges, and our DFT code for the host's permittivities, gap in HSE06 and competing phases, with our own scripts for the search, the relaxations and the size correction", "known_error": "As it's run here, against 45 measured levels of 3d metals on a site (19 in Si or Ge), this method was 0.21 eV off on average, or 17% of the gap (101% at worst), and mostly too high, where guessing mid-gap is 24% off. Any that it didn't find in the gap (8) count as at its edge. That missed our pass mark, since it often mistook the change from one guest to another. As it's run here, 30 levels of 3d metals were 0.19 eV from measured ones on average, or 22% of their mean depth, and mostly too high. Any that it didn't find in the gap (1) count as at its edge. The tests of the method as it's run here weren't blind: the calculation, and our rules for which values count, were refined after results on those cases had been seen, though nothing was fitted to them. With earlier builds and no larger supercell, a blind test passed our mark on 28 levels of Ti to Cu, nearly all in tetrahedral semiconductors, whose depths were 0.18 eV from measured ones on average (21% of the mean depth), though both in gaps of over 3.5 eV were 0.8 eV too high. Formation energies were checked only for 8 interstitial 3d metals in Si, and were 0.43 eV (16%) from measured ones on average, and mostly too low.", "formation_energies": "They are VASP's, and aren't shifted to our DFT code's, since no repeat in that code gave one. Only one of the host's elements is set by our DFT code's formation energy of the host. VASP's PAW files here are lighter, and on 247 binary compounds such files' formation energies differed from our DFT code's by 2% on average, but by up to 0.6 eV an ion in oxides."}, "values": {"stable_charges": null, "transition_levels": null, "formation_energy_with_fermi_level_at_valence_band_top_eV": null, "formation_energy_with_fermi_level_in_mid_gap_eV": null}}, "HSE06": {"method": {"name": "HSE06 supercell at one k-point, with the atoms relaxed from where r²SCAN left them after a search in PBEsol, and also from where the other hybrid did, and corrected for its size", "program": "Our DFT code, after the semilocal runs in VASP 6.6.1, with our own scripts for the search, the relaxations and the size correction", "known_error": "As it's run here, against 45 measured levels of 3d metals on a site (19 in Si or Ge), this method was 0.18 eV off on average, or 16% of the gap (101% at worst), where guessing mid-gap is 24% off. Any that it didn't find in the gap (7) count as at its edge. That missed our pass mark, since it often mistook the change from one guest to another. As it's run here, 30 levels of 3d metals were 0.18 eV from measured ones on average, or 21% of their mean depth. Any that it didn't find in the gap (5) count as at its edge. The tests of the method as it's run here weren't blind: the calculation, and our rules for which values count, were refined after results on those cases had been seen, though nothing was fitted to them."}, "values": {"stable_charges": null, "transition_levels": null}}, "DD-RSH-CAM": {"method": {"name": "DD-RSH-CAM supercell at one k-point, with the atoms relaxed from where r²SCAN left them after a search in PBEsol, and also from where the other hybrid did, and corrected for its size", "program": "Our DFT code, after the semilocal runs in VASP 6.6.1, with our own scripts for the search, the relaxations and the size correction", "known_error": "As it's run here, against 42 measured levels of 3d metals on a site (19 in Si or Ge), this method was 0.23 eV off on average, or 19% of the gap (89% at worst), where guessing mid-gap is 24% off. Any that it didn't find in the gap (7) count as at its edge. That missed our pass mark, since it often mistook the change from one guest to another. It gave no value for 3 more. As it's run here, 27 levels of 3d metals were 0.44 eV from measured ones on average, or 51% of their mean depth. We count that as a miss. Any that it didn't find in the gap (7) count as at its edge. It gave no value for 3 more, which may be the harder ones. The tests of the method as it's run here weren't blind: the calculation, and our rules for which values count, were refined after results on those cases had been seen, though nothing was fitted to them."}, "values": {"stable_charges": null, "transition_levels": null}}}, "explaining_quantities": {"about": "These are for the first supercell, and the charges that came out stable, except those whose energy is only an estimate. Each functional relaxes from the last one's structure, and stops once it's predicted to gain under 8 meV more (16 in r²SCAN, after its first step), so distances may be a few hundredths of an Å off its own minimum, or still the last one's. One k-point can split bonds that should be equal, by as much as 6% for a soft centre in a narrow gap, and so a splitting of that size doesn't show a real distortion. A guest's move off its site may be false too. Orbitals are Kohn–Sham ones at the supercell's one k-point, which misses the band edges, and count from that functional's own valence-band top with no correction for the cell's charge, so they aren't transition levels. The nearest atoms needn't all be bonded.", "host_band_edges_on_r²SCAN's_structure_with_the_mean_potentials_aligned": {"r²SCAN": {"valence_band_top_eV": 0.0, "conduction_band_bottom_eV": 2.99}, "HSE06": {"valence_band_top_eV": -0.43, "conduction_band_bottom_eV": 3.45}}, "r²SCAN": {"moments_and_shares": "within VASP's atomic spheres", "nearest_atoms_of_the_replaced_atom_Å": {"O": [2.02, 2.02, 2.02, 2.19, 2.19, 2.2]}, "by_charge": {"+3": {"is_settled": false, "nearest_atoms_Å": {"O": [1.94, 1.96, 1.98, 2.06, 2.06, 2.07]}, "guest_off_its_site_Å": 0.36, "largest_move_of_a_host_atom_Å": 1.49, "the_cell's_moment_μB": 2, "moment_on_the_guest_μB": 0.89, "highest_filled_orbital": {"eV": -0.11, "percent_on_the_guest": 2}, "lowest_empty_orbital": {"eV": 0.58, "percent_on_the_guest": 43}}, "-1": {"is_settled": false, "nearest_atoms_Å": {"O": [1.94, 1.96, 1.97, 2.06, 2.12, 2.2]}, "guest_off_its_site_Å": 0.12, "largest_move_of_a_host_atom_Å": 0.46, "the_cell's_moment_μB": 2, "moment_on_the_guest_μB": 0.93, "highest_filled_orbital": {"eV": -0.08, "percent_on_the_guest": 2}, "lowest_empty_orbital": {"eV": 0.86, "percent_on_the_guest": 51}}, "-2": {"is_settled": false, "nearest_atoms_Å": {"O": [1.95, 2.0, 2.0, 2.06, 2.33, 2.43]}, "guest_off_its_site_Å": 0.21, "largest_move_of_a_host_atom_Å": 0.48, "the_cell's_moment_μB": 1, "highest_filled_orbital": {"eV": 0.59, "percent_on_the_guest": 64}, "lowest_empty_orbital": {"eV": 1.66, "percent_on_the_guest": 67}}, "-3": {"is_settled": false, "nearest_atoms_Å": {"O": [1.81, 1.82, 2.23, 2.76], "Pb": [2.9, 2.92]}, "guest_off_its_site_Å": 1.09, "largest_move_of_a_host_atom_Å": 0.53, "the_cell's_moment_μB": 0, "highest_filled_orbital": {"eV": 1.08, "percent_on_the_guest": 63}, "lowest_empty_orbital": {"eV": 3.17, "percent_on_the_guest": 0}}}}, "HSE06": {"moments_and_shares": "Hirshfeld's and Voronoi's, in our DFT code", "nearest_atoms_of_the_replaced_atom_Å": {"O": [2.0, 2.01, 2.01, 2.21, 2.21, 2.22]}, "by_charge": {"+3": {"is_settled": false, "nearest_atoms_Å": {"O": [1.92, 2.02, 2.04, 2.11, 2.11, 2.58]}, "guest_off_its_site_Å": 0.5, "largest_move_of_a_host_atom_Å": 1.6, "the_cell's_moment_μB": 2, "moment_on_the_guest_μB": 0.78, "highest_filled_orbital": {"eV": -0.15, "percent_on_the_guest": 1}, "lowest_empty_orbital": {"eV": 1.94, "percent_on_the_guest": 7}}, "-2": {"is_settled": false, "nearest_atoms_Å": {"O": [1.95, 2.0, 2.07, 2.38, 2.47]}, "guest_off_its_site_Å": 0.21, "largest_move_of_a_host_atom_Å": 0.49, "the_cell's_moment_μB": 1, "moment_on_the_guest_μB": 0.76, "highest_filled_orbital": {"eV": -0.14, "percent_on_the_guest": 3}, "lowest_empty_orbital": {"eV": 3.14, "percent_on_the_guest": 67}}, "-3": {"is_settled": false, "nearest_atoms_Å": {"O": [1.82, 1.83, 2.28, 2.8], "Pb": [2.93, 2.98]}, "guest_off_its_site_Å": 1.09, "largest_move_of_a_host_atom_Å": 0.49, "the_cell's_moment_μB": 0, "highest_filled_orbital": {"eV": 0.86, "percent_on_the_guest": 57}, "lowest_empty_orbital": {"eV": 4.15, "percent_on_the_guest": 0}}}}, "DD-RSH-CAM": {"moments_and_shares": "Hirshfeld's and Voronoi's, in our DFT code", "nearest_atoms_of_the_replaced_atom_Å": {"O": [2.0, 2.0, 2.01, 2.22, 2.22, 2.23]}, "by_charge": {"+3": {"is_settled": false, "nearest_atoms_Å": {"O": [1.92, 2.06, 2.06, 2.06, 2.17, 2.53]}, "guest_off_its_site_Å": 0.47, "largest_move_of_a_host_atom_Å": 1.63, "the_cell's_moment_μB": 2, "moment_on_the_guest_μB": 0.89, "highest_filled_orbital": {"eV": -0.17, "percent_on_the_guest": 0}, "lowest_empty_orbital": {"eV": 2.84, "percent_on_the_guest": 2}}, "-2": {"is_settled": false, "nearest_atoms_Å": {"O": [1.97, 2.0, 2.05, 2.41, 2.49]}, "guest_off_its_site_Å": 0.23, "largest_move_of_a_host_atom_Å": 0.5, "the_cell's_moment_μB": 1, "moment_on_the_guest_μB": 0.88, "highest_filled_orbital": {"eV": -0.13, "percent_on_the_guest": 0}, "lowest_empty_orbital": {"eV": 4.82, "percent_on_the_guest": 2}}, "-3": {"is_settled": false, "nearest_atoms_Å": {"O": [1.83, 1.85, 2.32, 2.81], "Pb": [3.01, 3.04]}, "guest_off_its_site_Å": 1.07, "largest_move_of_a_host_atom_Å": 0.5, "the_cell's_moment_μB": 0, "highest_filled_orbital": {"eV": 0.58, "percent_on_the_guest": 57}, "lowest_empty_orbital": {"eV": 4.82, "percent_on_the_guest": 0}}}}}, "structure": {"host": {"relaxed_in": "r²SCAN", "relaxed_by": "our DFT code", "cell": {"a": 5.734, "c": 14.243}, "sites": [["Pb", "3a", 0, 0, 0], ["Pb", "3a", 0, 0, 0.4975], ["Zr", "3a", 0, 0, 0.7297], ["Ti", "3a", 0, 0, 0.2297], ["O", "9b", 0.1667, 0.8333, 0.2936], ["O", "9b", 0.1768, 0.8232, 0.7988]], "starting_structure": "a calculated one from the Materials Project"}, "defect_in_r²SCAN": {"supercell_vectors_Å": [[5.734, -6.621, -4.748], [-2.867, 8.276, -4.748], [5.734, 6.621, 4.748]], "the_16_nearest_atoms_from_the_guest_by_charge_Å": {"+3, not settled": [["O", -1.38, 0.78, -1.11], ["O", 0.38, -1.7, -0.9], ["O", 0.16, 1.48, 1.3], ["O", 1.51, 0.84, -1.11], ["O", -1.34, -0.91, 1.29], ["O", 1.21, 0.57, 1.58], ["Pb", -2.67, -1.44, -0.64], ["Pb", 0.35, 0.27, -3.19], ["Pb", 0.51, 3.17, -0.7], ["Pb", 2.93, -1.31, -0.87], ["Pb", 0.19, -3.19, 1.67], ["Pb", -2.7, 1.68, 1.7], ["Ti", 0.21, -3.13, -2.07], ["Ti", -2.65, 1.74, -2.09], ["Ti", -2.6, -1.56, 2.66], ["Pb", 0.23, 0.05, 4.04]], "-1, not settled": [["O", -0.12, 1.64, 1.02], ["O", -1.46, -0.82, 1.03], ["O", 1.37, -0.96, 1.03], ["O", 1.35, 0.81, -1.33], ["O", -0.16, -1.63, -1.34], ["O", -1.57, 0.82, -1.31], ["Pb", 0.01, -0.06, -3.17], ["Pb", -2.68, -1.47, -0.89], ["Pb", -0.01, 3.09, -0.82], ["Pb", -0.13, -2.91, 1.39], ["Pb", 2.74, -1.55, -0.81], ["Pb", -2.54, 1.5, 1.38], ["Pb", 2.76, 1.68, 1.52], ["Pb", -0.16, 0.05, 3.88], ["Ti", 2.82, 1.64, -2.29], ["Ti", -0.03, -3.34, -2.3]], "-2, not settled": [["O", -1.5, -0.85, 0.92], ["O", -0.29, 1.72, 0.98], ["O", 1.23, 0.75, -1.39], ["O", 1.4, -1.12, 1.02], ["O", -0.28, -1.77, -1.48], ["O", -1.76, 0.74, -1.5], ["Pb", -0.16, -0.08, -3.19], ["Pb", -0.24, -2.95, 1.27], ["Pb", -2.69, -1.5, -1.01], ["Pb", -0.19, 3.11, -0.88], ["Pb", -2.64, 1.4, 1.27], ["Pb", 2.72, -1.68, -0.9], ["Pb", 2.82, 1.63, 1.39], ["Pb", -0.28, -0.07, 3.8], ["Ti", 2.68, 1.54, -2.37], ["Ti", 2.64, -1.7, 2.36]], "-3, not settled": [["O", -1.8, -0.18, 0.09], ["O", 1.81, -0.23, 0.02], ["O", 0.14, 2.22, 0.1], ["O", 0.1, -1.26, -2.46], ["Pb", 0.19, -2.87, 0.4], ["Pb", 0.13, 0.47, 2.88], ["O", -1.46, 1.38, -2.48], ["O", 1.57, 1.31, -2.48], ["Pb", 2.56, 2.02, 0.33], ["O", 1.43, -1.96, 2.31], ["Pb", 2.51, -1.01, -1.99], ["Pb", -2.66, -0.96, -1.86], ["Ti", -2.82, -1.19, 1.44], ["O", -1.43, -1.95, 2.4], ["Ti", 2.93, -1.18, 1.4], ["Pb", -2.72, 2.1, 0.43]]}}}, "notes": {"on all the methods": ["Charges from +3 to −3 were calculated, in a supercell of 60 atoms whose images lie 10.0 Å apart. There, at one mean-value k-point, away from Γ, VASP relaxed 49 defect structures with PBEsol, and then, with r²SCAN, the best at each charge that the defect held. A relaxation stops, often at its first step in the second functional, once it is predicted to gain under 4 meV more in the first or 8 meV in the second (16 after its first step), and that gain is counted. One that runs out of steps may have up to 50 meV left. The size correction (after Kumagai and Oba) uses a static permittivity of 30 to 177 by axis.", "No charge more positive than +3 was calculated, though it may reach one, so a level may be missing, and the formation energy too high.", "Only the nearest neighbours are listed, so longer bonds may be left out.", "Every value leaves out spin–orbit coupling, which in r²SCAN narrows the host's gap by 0.03 eV (1%).", "The host was relaxed with its symmetry kept. On a coarser k-mesh that both codes took, VASP's gap with the supercell's PAW files differs from our DFT code's in HSE06 by −0.056 eV (−1.4%), and in DD-RSH-CAM by +0.013 eV (+0.3%). The conduction-band bottom is set by our DFT code's gap, so depths below it from VASP's cells would change by as much against VASP's own.", "DD-RSH-CAM's share of exact exchange comes from the electronic permittivity in r²SCAN, and wasn't made self-consistent. Fitted to the screening in the random-phase approximation on r²SCAN's bands, its inverse range is 1.40 Å⁻¹.", "The search can miss a lower structure. In the quickest 59 settled defects of a random sample, twelve further random starting structures at each charge that they held lowered the least energy at some Fermi level by over 0.1 eV in 8, in r²SCAN's first supercell, and by up to 1.3 eV (26% of that gap). This record's search had no such random structures.", "To scale any error here, 0.1 eV is 2.6% of this crystal's gap in HSE06. The tests and other runs of ours that the methods' notes cite mostly used earlier builds of the programs."], "on r²SCAN": ["The band edges are HSE06's, by our DFT code, 3.9 eV apart, with the top placed by VASP. Aligned by the mean electrostatic potential, HSE06's valence-band top lies 0.43 eV below r²SCAN's, and its conduction-band bottom 0.46 eV above r²SCAN's, whose gap is 2.99 eV with the supercell's settings. Unless it is said below, a deep level stays put while those edges move, so its depth changes by that edge's shift.", "The defect's levels aren't settled, since at a charge of +3 a rearrangement reached the far half of the cell. Started from the same rearrangement, the perfect supercell gains nothing that matters in PBEsol, so the rearrangement is the defect's own, and reaches too far for this cell.", "The study goes on without counting those runs of the defect, so none of the numbers below is settled. As the Fermi level rises through the gap, the defect's charge goes from +3 to −1, then −2, then −3. (+3/−1) lies 0.54 eV above the valence-band top and 3.34 eV below the conduction-band bottom.", "At a charge of −3, it has 2 O at 1.82 Å, where Zr had 6 O at 2.01 to 2.21 Å (of which 4 O are now 2.23 to 3.22 Å away), and lies 1.1 Å off the site. At a charge of −2, with one unpaired electron and 66% of the atoms' spin on one Cu, it has 5 O at 1.95 to 2.33 Å, where Zr had 6 O at 2.01 to 2.21 Å (of which 1 O is now 2.43 Å away). At a charge of −1, with two unpaired electrons and 47% of the atoms' spin on one Cu, it has 6 O at 1.94 to 2.20 Å, where Zr had 6 O at 2.01 to 2.21 Å. At a charge of +3, with two unpaired electrons and 45% of the atoms' spin on one Cu, it has 6 O at 1.94 to 2.07 Å, where Zr had 6 O at 2.01 to 2.21 Å, and lies 0.4 Å off the site, and one O atom has moved 1.5 Å off its site, and two O have formed a bond of 1.41 Å.", "Formation energy, not settled: 0.01 eV with the Fermi level in mid-gap (0.66 eV at the valence-band top and −5.72 eV at the conduction-band bottom), under the conditions of growth that favour the defect most, with chemical potentials, counted from the elements at 0 K, of −0.47 eV for Cu and −9.04 eV for Zr, in equilibrium with O₂ gas at 1000 K and 1 bar, solid CuO from the Materials Project and solid ZrO₂ from the Materials Project. Where the energy is below zero, the defect would form until it had moved the Fermi level. These energies put the crystal 31 meV per atom above its competing phases of other formulas, so it is taken as level with them, which narrows the chemical potentials' range or fixes them.", "Its luminescence isn't settled, since its levels aren't, so these numbers are only for information. The atoms then move, by 11.7 amu^½ Å in mass-weighted distance, and give 1.04 eV to phonons, so the emission peaks at 0.99 eV. Of that relaxation, 0.23 eV is the correction for the cell's size, mostly for the ions' polarisation beyond it. The motion and its forces are only those within the cell. By the forces that set off that motion, the phonons' mean energy is 35 meV, and so the Huang–Rhys factor is 29. That makes the band 0.45 eV wide at half its height in the cold, and 0.59 eV at 300 K. The two states' parabolas cross 0.23 eV up, which is the classical barrier to capture without light. Any error in HSE06's gap passes into these energies.", "At a charge of +3 and −1 at least one starting structure didn't settle, or moved atoms too far out for this cell, and is left out. Where Cu has a partly filled d or f shell, its levels are less sure, since r²SCAN misplaces such a shell.", "These further numbers aren't settled. Another state at a charge of +3 isn't counted, since a rearrangement reached the far half of the cell. If it is counted, then by r²SCAN's own states, at +3, +2, +1, 0, −1, −2 and −3, (+3/−1) lies 0.63 eV above the valence-band top.", "The chemical potentials rest on energies at 0 K in r²SCAN, by our DFT code, of the elements, the host and any competing phases, each relaxed within its symmetry and searched for lower magnetic states in small cells. Those phases were picked from lists of known and predicted crystals by earlier calculations and learned potentials' estimates, so one may have been missed. Unmeasured cells that seem to be only the host with a little of the guest weren't counted."], "on HSE06": ["The defect's levels aren't settled, since at a charge of +3 a rearrangement reached the far half of the cell. Started from the same rearrangement, the perfect supercell gains nothing that matters in PBEsol, so the rearrangement is the defect's own, and reaches too far for this cell. The study goes on without counting those runs of the defect, so none of the numbers below is settled.", "Our DFT code then relaxed the perfect cell and 14 of the defect's structures in HSE06, on the same lattice. The perfect cell's atoms moved by up to 0.04 Å, which gained 0.07 eV, and the defect's structures were given the same moves beforehand. The valence-band top and the gap of 3.92 eV are HSE06's by our DFT code for the crystal's own cell, whose atoms were relaxed likewise, but on a k-mesh and with its symmetry kept. That widened the gap by 0.04 eV.", "At each structure's end our DFT code searched for a lower electronic state, with the net spin free. The atoms were held in that search, so it can miss a state that is lower only once they have moved. For the states that count it found none more than 0.03 eV lower.", "At a charge of +3 the defect was also relaxed from the structure and spin that it has in DD-RSH-CAM, which gave no clearly lower state that it holds tightly. At a charge of +2 the defect was also relaxed from the structure and spin that it has in DD-RSH-CAM, which gave no clearly lower state that it holds tightly. At a charge of −1 the defect was also relaxed from the structure and spin that it has in DD-RSH-CAM, which gave no clearly lower state that it holds tightly.", "As the Fermi level rises through the gap, the defect's charge goes from +3 to −2, then −3. (+3/−2) isn't settled: at a charge of 0, a further hole may well be held like the one before it, but this method can't show by how much.", "At a charge of −3, it has 2 O at 1.82 Å, where Zr had 6 O at 2.00 to 2.23 Å (of which 4 O are now 2.28 to 3.25 Å away), and lies 1.1 Å off the site. At a charge of −2, with one unpaired electron and 76% of the atoms' spin on one Cu, it has 5 O at 1.95 to 2.38 Å, where Zr had 6 O at 2.00 to 2.23 Å (of which 1 O is now 2.47 Å away). At a charge of +3, with two unpaired electrons and 84% of the atoms' spin on one Cu and two O, it has 5 O at 1.92 to 2.11 Å, where Zr had 6 O at 2.00 to 2.23 Å (of which 1 O is now 2.58 Å away), and lies 0.5 Å off the site, and one O atom has moved 1.6 Å off its site, and two O have formed a bond of 1.29 Å.", "The defect's own relaxation in HSE06 gained 0.63 eV at +3, 0.38 eV at +2, 0.10 eV at +1, 0.09 eV at 0, 0.04 eV at −1, 0.05 eV at −2 and 0.07 eV at −3.", "Its luminescence isn't settled, since its levels aren't, so these numbers are only for information. The atoms then move, by 13.3 amu^½ Å in mass-weighted distance, and give 1.16 eV to phonons, so the emission peaks at 0.99 eV. Of that relaxation, 0.27 eV is the correction for the cell's size, mostly for the ions' polarisation beyond it. The motion and its forces are only those within the cell. By the forces that set off that motion, the phonons' mean energy is 39 meV, and so the Huang–Rhys factor is 30. That makes the band 0.50 eV wide at half its height in the cold, and 0.63 eV at 300 K. The two states' parabolas cross 0.21 eV up, which is the classical barrier to capture without light. Any error in HSE06's gap passes into these energies. The two charges' structures weren't found in matching places and orientations, and copies that are alike in the crystal can differ in energy in this supercell at its one k-point. So the final state was relaxed again from its copy nearest the initial structure, and ended 0.05 eV higher. The relaxation above is to the state as first found, and is unsure by at least that difference, which is 5% of it.", "At a charge of +3 and −1 at least one starting structure didn't settle, or moved atoms too far out for this cell, and is left out. Where Cu has a partly filled d or f shell, its levels are less sure, since its starting structures and spins come from semilocal functionals, and a hybrid too can misplace such a shell.", "These further numbers aren't settled. Another state at a charge of +3 isn't counted, since a rearrangement reached the far half of the cell before the hybrid's own relaxation. If it is counted, then by HSE06's own states, at +3, +2, +1, 0, −1, −2 and −3, (0/−1) lies 0.07 eV inside the valence band, (+3/−2) lies 0.63 eV above the valence-band top and the uncounted state at a charge of +3 misses being stable by 0.38 eV."], "on DD-RSH-CAM": ["The defect's levels aren't settled, since at a charge of +3 a rearrangement reached the far half of the cell. Started from the same rearrangement, the perfect supercell gains nothing that matters in PBEsol, so the rearrangement is the defect's own, and reaches too far for this cell. The study goes on without counting those runs of the defect, so none of the numbers below is settled.", "Our DFT code then relaxed the perfect cell and 13 of the defect's structures in DD-RSH-CAM, on the same lattice. The perfect cell's atoms moved by up to 0.06 Å, which gained 0.17 eV, and the defect's structures were given the same moves beforehand. The valence-band top and the gap of 4.42 eV are DD-RSH-CAM's by our DFT code for the crystal's own cell, whose atoms were relaxed likewise, but on a k-mesh and with its symmetry kept. That widened the gap by 0.05 eV. DD-RSH-CAM's share of exact exchange falls from 100% at short range to 16% at long range, which is the inverse of the crystal's electronic permittivity, and is half way between at 0.3 Å. Where a band edge is made of d levels whose shell isn't full, DD-RSH-CAM's gap can be far too wide: by 1 to 3 eV in the monoxides from MnO to NiO (Liu et al., 2020, J. Phys.: Condens. Matter 32, 015502). In our tests it is 0.7 eV too wide in TiO₂, whose shell is empty, and in LiCoO₂, whose cobalt has no moment, it is 6.5 eV where HSE06 gives 4.2.", "At each structure's end our DFT code searched for a lower electronic state, with the net spin free. The atoms were held in that search, so it can miss a state that is lower only once they have moved. At a charge of +1 the state that counts is that search's, with opposed moments and no net spin, and lies 1.18 eV below the state with no net spin from which the search began, which is part of its gain on relaxing. At a charge of −1 the state that counts is that search's, with opposed moments and no net spin, and lies 1.00 eV below the state with no net spin from which the search began, which is part of its gain on relaxing.", "At a charge of +3 the defect was also relaxed from the structure and spin that it has in HSE06, which gave the state that counts, whose gain on relaxing is from there. At a charge of +2 the defect was also relaxed from the structure and spin that it has in HSE06, which gave no clearly lower state that it holds tightly.", "As the Fermi level rises through the gap, the defect's charge goes from +3 to −2, then −3. (+3/−2) lies 0.90 eV above the valence-band top and 3.51 eV below the conduction-band bottom.", "That puts (+3/−1) 3.34 eV, (−1/−2) 2.82 eV and (−2/−3) 1.85 eV below HSE06's conduction-band bottom.", "At a charge of −3, it has 2 O at 1.84 Å, where Zr had 6 O at 1.99 to 2.24 Å (of which 4 O are now 2.32 to 3.26 Å away), and lies 1.1 Å off the site. At a charge of −2, with one unpaired electron and 87% of the atoms' spin on one Cu, it has 5 O at 1.97 to 2.41 Å, where Zr had 6 O at 1.99 to 2.24 Å (of which 1 O is now 2.49 Å away). At a charge of +3, with two unpaired electrons and 90% of the atoms' spin on one Cu and two O, it has 5 O at 1.92 to 2.17 Å, where Zr had 6 O at 1.99 to 2.24 Å (of which 1 O is now 2.53 Å away), and lies 0.5 Å off the site, and one O atom has moved 1.6 Å off its site, and two O have formed a bond of 1.27 Å.", "The defect's own relaxation in DD-RSH-CAM gained 0.10 eV at +3, 1.15 eV at +2, 1.44 eV at +1, 0.65 eV at 0, 1.13 eV at −1, 0.09 eV at −2 and 0.21 eV at −3.", "At a charge of +3 the defect can capture an electron from the conduction-band bottom, which frees 3.23 eV. Its luminescence isn't settled, since its levels aren't, so these numbers are only for information. The atoms then move, by 14.7 amu^½ Å in mass-weighted distance, and give 1.58 eV to phonons, so the emission peaks at 1.65 eV. By the forces that set off that motion, the phonons' mean energy is 45 meV, and so the Huang–Rhys factor is 35. That makes the band 0.63 eV wide at half its height in the cold, and 0.75 eV at 300 K. The two states' parabolas cross 0.43 eV up, which is the classical barrier to capture without light. Any error in DD-RSH-CAM's gap passes into these energies. This capture is at the level (+3/+2), 1.19 eV above the valence-band top and 3.23 eV below the conduction-band bottom. That isn't among the levels above, since the state at a charge of +2 misses being stable by 0.28 eV where it comes nearest. In that state, with three unpaired electrons and 90% of the atoms' spin on two O and one Cu, it has 4 O at 1.87 to 2.18 Å, where Zr had 6 O at 1.99 to 2.24 Å (of which 2 O are now 2.41 to 2.49 Å away), and lies 0.8 Å off the site, and one O atom has moved 1.5 Å off its site, and two O have formed a bond of 1.18 Å.", "At a charge of +3 and −1 at least one starting structure didn't settle, or moved atoms too far out for this cell, and is left out. Where Cu has a partly filled d or f shell, its levels are less sure, since its starting structures and spins come from semilocal functionals, and a hybrid too can misplace such a shell.", "These further numbers aren't settled. Another state at a charge of +3 isn't counted, since a rearrangement reached the far half of the cell before the hybrid's own relaxation. If it is counted, then by DD-RSH-CAM's own states, at +3, +2, +1, 0, −1, −2 and −3, the uncounted state at a charge of +3 misses being stable by 1.77 eV."]}, "run_times": ["HSE06 single point, with a search for lower states, in our DFT code, 2 runs (60 atoms): 232 to 445 s each on 8 vCPUs (AMD EPYC, Intel Xeon).", "HSE06 relaxation, with a search for lower states, in our DFT code, 17 runs (60 atoms): 218 to 6,207 s each on 8 vCPUs (AMD EPYC, Intel Xeon).", "HSE06 band edges of the host in our DFT code (10 atoms): 26 s on 16 vCPUs (AMD EPYC).", "HSE06 relaxation of the host's own cell in our DFT code (10 atoms): 149 s on 8 vCPUs (Intel Xeon).", "HSE06 band edges of the host in our DFT code (10 atoms): 80 s on 8 vCPUs (Intel Xeon).", "DD-RSH-CAM single point, with a search for lower states, in our DFT code, 2 runs (60 atoms): 562 to 989 s each on 8 vCPUs (AMD EPYC, Intel Xeon).", "DD-RSH-CAM relaxation, with a search for lower states, in our DFT code, 16 runs (60 atoms): 348 to 12,536 s each on 8 vCPUs (AMD EPYC, Intel Xeon).", "DD-RSH-CAM band edges of the host in our DFT code (10 atoms): 46 s on 16 vCPUs (AMD EPYC).", "DD-RSH-CAM relaxation of the host's own cell in our DFT code (10 atoms): 126 s on 8 vCPUs (AMD EPYC).", "DD-RSH-CAM band edges of the host in our DFT code (10 atoms): 94 s on 8 vCPUs (AMD EPYC)."]}